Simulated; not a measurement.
{"formula": "Zn0.1Cd0.9Te", "space_group": "P6_3mc", "property": "random alloy", "of": {"alloy": "Zn1-xCdxTe", "x": 0.9}, "method": {"name": "r²SCAN+rVV10 on a special quasirandom cell of 80 atoms, at 0 K and without the entropy of mixing; the gap is HSE06's without spin–orbit coupling, self-consistent on one k-point, plus what a dense mesh adds in the end members, and with degenerate band edges averaged", "program": "The DFT code, and icet 4.0 for the arrangement", "known_error": "In our tests on 14 alloys of tetrahedral semiconductors, the gap (with spin–orbit coupling, where that was calculated) was on average 0.2 eV narrower than the measured one (mostly at low temperature); and six alloys' interaction parameters lay on average 0.03 eV from those fitted to phase diagrams, usually above."}, "notes": ["The gap with spin–orbit coupling is HSE06's, less the 0.26 eV that the coupling takes from the end members' gaps in r²SCAN+rVV10, in proportion.", "The cell holds only 4 Zn atoms, so it is a rough stand-in for a random alloy, above all for the bowing.", "The distances are means over each shared site's 4 nearest atoms.", "The formation energy is relative to hcp Cd, hcp Zn and trigonal Te."], "values": {"band_gap_eV": 1.66, "band_gap_with_spin_orbit_eV": 1.4, "gap_type": "direct", "valence_top_at": "Γ", "conduction_bottom_at": "Γ", "bowing_at_this_x_eV": 0.29, "end_members_gaps_in_this_structure_eV": {"ZnTe": 2.35, "CdTe": 1.61}, "mixing_energy_meV_per_atom": 2.9, "interaction_parameter_eV_per_shared_site": 0.065, "formation_energy_eV_per_atom": -0.512, "density_g_per_cm3": 5.76, "volume_Å3_per_atom": 33.91, "volume_above_vegards_law_percent": -0.1, "mean_nearest_neighbour_distances_Å": {"Zn–Te": 2.66, "Cd–Te": 2.82}}, "measured": ["Measured on Cd0.9Zn0.1Te (alloy, F-43m): band gap 1.58 eV (single crystal, 300 K, grown from zone-refined precursors).", "Measured on Cd0.9Zn0.1Te (alloy, F-43m): band gap 1.52 eV (single crystal, 300 K, grown from less pure 6N precursors, gap possibly narrowed by impurities)."], "structure": {"cell": {"a": 4.568, "c": 7.505}, "sites": [[{"Zn": 0.1, "Cd": 0.9}, "2b", "1/3", "2/3", 0], ["Te", "2b", "1/3", "2/3", 0.374]], "relaxed_in": "r²SCAN+rVV10", "starting_structure": "one between the relaxed ZnTe and CdTe, both begun in the structure of ZnTe, which is a measured one from the Crystallography Open Database"}, "ground_state": {"method": "r²SCAN+rVV10", "program": "dft", "energy_above_hull_meV_per_atom": 6}, "notes_on_the_results": {"notes": ["Among measured and predicted phases the hull is of CdTe (F-43m) and ZnTe (F-43m), and lies 3 meV per atom below the end members in this structure, from which the mixing energy is taken.", "The structure is the supercell's average, in ZnTe's symmetry, and the atoms lie up to 0.21 Å from its sites. A learned potential took the relaxation's first steps, and DFT finished it."]}, "run_times": {"this_property": ["r²SCAN+rVV10 single point, 3 runs (4 atoms): from 4 s (108 k-points, spin-polarised) to 5 s (75 k-points) on 4 vCPUs (AMD EPYC), summing to 14 s.", "r²SCAN+rVV10 relaxation (4 atoms, 108 k-points, 5 steps): 7 s on 4 vCPUs (AMD EPYC 9R45).", "r²SCAN+rVV10 single point with band energies, 2 runs (4 atoms, 108 k-points): 5 s (bands at 3 k-points) and 8 s (bands at 64 k-points) on 4 vCPUs (AMD EPYC).", "r²SCAN+rVV10+SOC single point with band energies (4 atoms, 75 k-points, bands at 8 k-points): 9 s on 4 vCPUs (AMD EPYC).", "r²SCAN+rVV10+SOC single point with band energies (4 atoms, 75 k-points, with a search for the band edges over many further k-points): 5 s on 16 vCPUs (AMD EPYC).", "The learned potential PET-MAD, first guess at the structure, which DFT may not use (4 atoms): 17 s on 4 vCPUs (AMD EPYC).", "r²SCAN+rVV10 single point, 4 runs (4 atoms): from 8 s (75 k-points, spin-polarised) to 16 s (160 k-points) on 4 vCPUs (AMD EPYC), summing to 45 s.", "r²SCAN+rVV10 relaxation (4 atoms, 75 k-points, 5 steps): 10 s on 4 vCPUs (AMD EPYC).", "r²SCAN+rVV10 relaxation (80 atoms, 2×2×2 k-mesh, 4 steps): 2.6 min on 16 vCPUs (AMD EPYC).", "r²SCAN+rVV10 single point with band energies, 4 runs (4 atoms): from 6 s (75 k-points, bands at 3 k-points) to 10 s (75 k-points, bands at 60 k-points) on 4 vCPUs (AMD EPYC), summing to 30 s.", "r²SCAN+rVV10 single point with band energies (80 atoms, 1 k-point, bands at 1 k-point): 31 s on 16 vCPUs (AMD EPYC).", "The learned potential PET-MAD, relaxations of the shaken end members, with the choice of their supercell (80 atoms): 55 s on 4 vCPUs (AMD EPYC).", "HSE06 single point with band energies, 4 runs (4 atoms, bands at 3 k-points): from 11 s (108 k-points) to 21 s (144 k-points) on 16 vCPUs (AMD EPYC), summing to 63 s.", "icet and the learned potential PET-MAD, search for a special quasirandom structure, and its relaxation to start DFT from (80 atoms): 36 s on 4 vCPUs (AMD EPYC).", "r²SCAN+rVV10+SOC single point with band energies, 2 runs (4 atoms, 20 k-points, bands at 3 k-points): 12 to 17 s each on 4 vCPUs (AMD EPYC).", "HSE06 single point with unfolded bands (80 atoms, 1 k-point, bands at 1 k-point): 21 min on 32 vCPUs (AMD EPYC).", "Together these used 12 vCPU-hours.", "Of these, the runs added for a random alloy's supercell (methods run: r²SCAN+rVV10, a learned potential, HSE06, r²SCAN+rVV10+SOC) used 12 vCPU-hours.", "A calculation may also rest on runs that weren't added for it.", "Its runs, timed or not, include those on its pure end members."]}}